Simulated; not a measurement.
{"formula": "La2NSeF", "space_group": "C2/m", "property": "Seebeck coefficient against doping and temperature", "of": {"carriers": "holes"}, "method": {"name": "Boltzmann equation at a constant relaxation time, on HSE06's bands with spin–orbit coupling, as our own script fitted them to its levels and r²SCAN's", "program": "The DFT code and BoltzTraP2 26.3.1", "known_error": "In our only tests with gaps over 1 eV in r²SCAN, on three oxides and TiCoSb, whose gaps reach 2.2 eV, it fell short of all 14 measured coefficients, typically by a third. Our checks add no k-points between the lines that a note describes, so a value can occasionally be off by several times what they show, above all where many bands cross near an edge, as in a supercell."}, "notes": ["Each mass is that of one parabolic band with as many holes and the same conductivity or Seebeck coefficient.", "While one sign of carrier conducts, the coefficient depends on how the relaxation time changes with energy, and not on its length. The second set of values has scattering in proportion to the density of states, which in doped crystals missed measurements by more, nearly always falling short, and sometimes had the wrong sign.", "Doping only moves the Fermi level in the static crystal's bands, which is crude at 10²¹ per cm³. Phonon drag and polarons are left out, and whether the crystal can be so doped or so heated isn't calculated.", "The remaining notes are on the crystal's structure and ground state.", "The gap in r²SCAN is typically 20 to 30% too narrow, by our tests."], "caution": "Some of these results are doubtful; see the notes after them.", "structure": {"cell": {"a": 13.559, "b": 4.073, "c": 9.865, "beta": 125.72}, "sites": [["La", "4i", 0.0628, 0, 0.3286], ["La", "4i", 0.3414, 0, 0.9184], ["N", "4i", 0.4609, 0, 0.8178], ["Se", "4i", 0.3163, 0, 0.3645], ["F", "4i", 0.1541, 0, 0.9294]], "relaxed_in": "r²SCAN", "starting_structure": "a calculated one from the Alexandria database"}, "values": {"net_doping_per_cm3": [1e+18, 1e+19, 1e+20, 1e+21], "seebeck_coefficient_microvolt_per_K": {"300 K": [693, 495, 299, 116], "600 K": [757, 559, 361, 163], "900 K": [788, 590, 391, 192]}, "seebeck_coefficient_with_scattering_by_density_of_states_microvolt_per_K": {"300 K": [649, 452, 262, 101], "600 K": [731, 533, 335, 142], "900 K": [764, 565, 367, 169]}, "seebeck_coefficient_by_axis_microvolt_per_K": {"best conducting": {"300 K": [698, 500, 302, 108], "600 K": [750, 551, 353, 152], "900 K": [777, 579, 380, 180]}, "second": {"300 K": [674, 476, 285, 145], "600 K": [778, 580, 383, 191], "900 K": [813, 614, 416, 218]}, "third": {"300 K": [675, 478, 290, 174], "600 K": [812, 614, 417, 226], "900 K": [850, 651, 453, 253]}}, "conductivity_over_relaxation_time_1e18_per_ohm_m_s": {"300 K": [0.014, 0.14, 1.4, 13], "600 K": [0.012, 0.12, 1.2, 12], "900 K": [0.011, 0.11, 1.1, 10]}, "conductivity_over_relaxation_time_by_axis_1e18_per_ohm_m_s": {"best conducting": {"300 K": [0.033, 0.33, 3.3, 31], "600 K": [0.029, 0.29, 2.9, 26], "900 K": [0.024, 0.24, 2.4, 22]}, "second": {"300 K": [0.0075, 0.074, 0.71, 6.2], "600 K": [0.0069, 0.069, 0.69, 7.0], "900 K": [0.0067, 0.067, 0.67, 6.7]}, "third": {"300 K": [0.0012, 0.012, 0.11, 1.0], "600 K": [0.0013, 0.013, 0.13, 1.5], "900 K": [0.0015, 0.015, 0.16, 1.6]}}, "fermi_level_below_the_valence_band_top_eV": {"300 K": [-0.14, -0.08, -0.02, 0.07], "600 K": [-0.34, -0.22, -0.1, 0.04], "900 K": [-0.56, -0.38, -0.2, 0.0]}, "conductivity_mass_in_electron_masses": {"300 K": [2.0, 2.0, 2.1, 2.2], "600 K": [2.3, 2.3, 2.3, 2.4], "900 K": [2.6, 2.6, 2.6, 2.8]}, "seebeck_mass_in_electron_masses": {"300 K": [4.7, 4.7, 4.7, 4.3], "600 K": [3.9, 3.9, 3.8, 3.5], "900 K": [3.3, 3.3, 3.2, 3.0]}, "highest_power_factor_over_relaxation_time_1e10_W_per_m_K2_s": {"300 K": 19, "600 K": 31, "900 K": 37}, "doping_at_that_power_factor_per_cm3": {"300 K": 5e+20, "600 K": 8e+20, "900 K": 1e+21}, "seebeck_coefficient_at_that_power_factor_microvolt_per_K": {"300 K": 162, "600 K": 180, "900 K": 192}, "gap_of_these_bands_eV": 3.01}, "ground_state": {"method": "r²SCAN", "program": "dft", "energy_above_hull_meV_per_atom": 16, "magnetic_order": "none"}, "notes_on_the_results": {"notes": ["The bands are r²SCAN's, corrected by a fit to HSE06's own levels at 53 k-points. Near the edges the fit misses a point that is left out of it by about 7 meV, on average.", "The bands have a gap of 3.01 eV, against a gap of 2.37 eV in r²SCAN with spin–orbit coupling. HSE06 places f bands only roughly, so these results would be unreliable if the narrow f bands of La lay near a band edge, which this calculation doesn't tell.", "Within 0.3 eV of their top, the valence bands have maxima at a point near k = (0, 0.5, 0) (2 valleys), at the zone-boundary point k = (0, 0, 0.5) (one valley, 0.05 eV lower), at a point near k = (0, 0.19, 0) (2 valleys, 0.08 eV lower) and at a point near k = (0.28, 0.34, −0.26) (4 valleys, 0.29 eV lower). Here k is in the reciprocal axes of the conventional cell. Valleys with a barrier of under 15 meV between them count as one. Where two bands cross, the interpolation can make the crossing look like a valley.", "The sums count the calculated bands' states within 1.2 eV of the band edges, with BoltzTraP2's limit on the Fermi function's argument (fd._FD_XMAX) set to 60. For the second set, our script finds the mean squared velocity at each energy in bins of 0.005 meV, on up to eight randomly shifted k-meshes.", "BoltzTraP2 interpolated the bands from 2,810 k-points that symmetry leaves distinct, and misses further points near the edges by about 1 meV. The crystal's lattice planes lie up to 8.0 Å apart, so each k-point near a band edge was put on a line of 16 across the zone, at right angles to those planes. As a check, the sums were repeated with lines of half as many, and with a Fourier series that is smoother from one line to the next, each time with other random shifts. That changes the given tables of Seebeck coefficients and conductivities by 3% or less, with a coefficient's size taken as at least 86 μV/K and at most 500.", "The values without an axis are for grains of all orientations side by side. In so low a symmetry the axes are the conductivity's principal ones, which are found anew at each doping and temperature. It can conduct under 5% as well along the third as it does at best, so the coefficient there is of little use.", "The highest power factor is sought among the dopings of 10¹⁷ to 10²¹ per cm³ that give the coefficient the carriers' own sign, and leave the Fermi level within 0.5 eV of the gap. At 900 K it is still rising at one of those limits."]}, "run_times": {"this_property": ["r²SCAN+SOC single point with band energies, 6 runs (10 atoms, 48 k-points): from 7 s (bands at 5 k-points) to 36 s (bands at 103 k-points) on 16 vCPUs, summing to 2.0 min.", "Gaussian-process model of a hybrid's correction to the bands, 4 runs: 1 to 3 s each on 4 vCPUs (AMD EPYC), summing to 8 s.", "HSE06+SOC single point with band energies, 3 runs (10 atoms, 24 k-points, light settings): from 59 s to 2.1 min (both of those: bands at 12 k-points) on 16 vCPUs (AMD EPYC), summing to 4.2 min.", "r²SCAN+SOC single point with band energies, 20 runs (10 atoms, 48 k-points): from 32 s to 3.2 min (both of those: bands at 128 k-points) on 16 vCPUs (Intel Xeon), summing to 26 min.", "BoltzTraP2, band interpolation and Boltzmann transport, 3 runs (10 atoms, 10 bands): from 44 s (1,410 irreducible k-points) to 1.7 min (2,810 irreducible k-points) on 4 vCPUs (Intel Xeon), summing to 3.6 min.", "BoltzTraP2, band interpolation and search for valleys (10 atoms, 10 bands, 262 irreducible k-points): 7 s on 4 vCPUs (Intel Xeon).", "Together these used 8.9 vCPU-hours."]}}